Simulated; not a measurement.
{"material": "amorphous Hf₀.₆Mg₀.₄O₁.₆ on 4H-SiC", "family": "amorphous insulators on GaN and silicon carbide", "design": {"channel": "4H-SiC", "host": "Hf", "guest": "Mg", "share": 0.4, "nitrogen": 0}, "what": "one periodic stack of amorphous Hf₀.₆Mg₀.₄O₁.₆ and 4H-SiC(0001), with two interfaces", "formula": "Hf24Mg16C120H24O76Si120", "method": "Quenched from the melt with the learned potential PET-MAD, and partly relaxed in r²SCAN with the channel's inner planes held. The barriers use this stack's line-up, HSE06 edges for the channel, and dielectric-dependent PBE0 edges for the vibrating glass. The channel is two mirrored halves, whose backs are capped with hydrogen and face each other across a gap.", "check_against_measurements": {"summary": "Barriers for holes were compared with 18 photoemission values from three groups, mostly of simple oxides on GaN. A change of insulator within one group's values was 0.63 eV off, against 1.03 eV for predicting no change, but among the metal oxides alone it was hardly better than predicting no change. Barriers for electrons failed the same check (1.6 eV off, no better than no change), and oxynitrides, the interface's own dipole and the other properties are unchecked.", "properties": {"barrier for holes": {"bar": "missed, with an error in a change of 0.63 eV, where 0.5 was allowed and predicting no change gives 1.03", "least_change_taken_as_resolved": "0.65 eV"}}, "failed": {"barrier for electrons": "an error in a change of 1.63 eV, against a bar of 0.50 and 1.60 for predicting no change"}}, "known_limit": "Against 12 measured cases on GaN and SiC, ten of this method's conduction edges were within about 0.8 eV, as often high as low. MgO's was about 3 eV too low, and that of an oxide of Al and Ti 1.5 eV too high. So a change in the barrier for electrons between insulators was no better than predicting none.", "caveats": ["By our own rule, a cell is partly crystallised if its cations' strongest Bragg peak is over half a perfect crystal's. Glassy ones have 0.15 to 0.4 of it, and some lie between.", "The hybrid's gaps of these glasses can miss those of real films by about 2 eV either way. Silica's is 9.9 eV against a measured 8.9 (Afanas'ev and Stesmans, 2000), and MgO's barriers on GaN are 2.3 eV for holes and 0.1 for electrons, against a measured 1.2 and 2.8 (Supardan and colleagues, 2019)."], "against_photoemission": "This very pair wasn't compared. In the check's HfO₂ on 4H-SiC, the insulator's conduction edge over the channel's valence edge is 0.23 eV above one group's measured value, and the barrier for holes is 0.57 eV above one group's measured value. This design may miss by another amount.", "quench_ps": 14.1, "partly_crystallised": false, "strongest_bragg_peak_of_the_cations": 0.23, "barriers_ev": {"electrons": 0.986, "holes": 2.113}, "r2scan_gap_at_one_k_point_ev": 3.136, "largest_force_left_ev_angstrom": 0.047, "structure_from_learned_potential": {"lattice_angstrom": [[9.228, 5.328, 0.0], [-9.228, 5.328, 0.0], [0.0, 0.0, 43.781]], "sites_fractional": [["Si", 0.9993, 0.5025, 0.6252], ["Si", 0.1671, 0.8373, 0.6237], ["Si", 0.9933, 0.9945, 0.6283], ["Si", 0.1621, 0.3339, 0.6278], ["Si", 0.3316, 0.6669, 0.6254], ["Si", 0.3335, 0.166, 0.6282], ["Si", 0.4925, 0.4957, 0.6254], ["Si", 0.6664, 0.8362, 0.6282], ["Si", 0.5035, 0.0054, 0.6254], ["Si", 0.6667, 0.3368, 0.6259], ["Si", 0.8329, 0.6651, 0.6257], ["Si", 0.8299, 0.1686, 0.6259], ["C", 0.166, 0.6683, 0.6113], ["C", 0.3355, 0.0029, 0.6114], ["C", 0.1641, 0.1653, 0.6146], ["C", 0.3282, 0.499, 0.6115], ["C", 0.5005, 0.8351, 0.6127], ["C", 0.4976, 0.3318, 0.6118], ["C", 0.6644, 0.667, 0.6134], ["C", 0.8313, 0.0014, 0.6126], ["C", 0.6667, 0.1703, 0.6112], ["C", 0.8332, 0.5012, 0.611], ["C", 0.9976, 0.833, 0.6113], ["C", 0.9977, 0.3342, 0.6119], ["Si", 0.1664, 0.6667, 0.5681], ["Si", 0.3341, 0.0011, 0.5683], ["Si", 0.1661, 0.1664, 0.5698], ["Si", 0.332, 0.4993, 0.5685], ["Si", 0.5005, 0.8337, 0.5688], ["Si", 0.4992, 0.3325, 0.5687], ["Si", 0.6663, 0.6671, 0.5691], ["Si", 0.8331, 0.0002, 0.569], ["Si", 0.6667, 0.1674, 0.5682], ["Si", 0.8333, 0.5002, 0.5682], ["Si", 0.9993, 0.8335, 0.5683], ["Si", 0.9996, 0.3332, 0.5686], ["C", 0.1667, 0.5, 0.5542], ["C", 0.3333, 0.8333, 0.5542], ["C", 0.1667, 1.0, 0.5542], ["C", 0.3333, 0.3333, 0.5542], ["C", 0.5, 0.6667, 0.5542], ["C", 0.5, 0.1667, 0.5542], ["C", 0.6667, 0.5, 0.5542], ["C", 0.8333, 0.8333, 0.5542], ["C", 0.6667, 1.0, 0.5542], ["C", 0.8333, 0.3333, 0.5542], ["C", 0.0, 0.6667, 0.5542], ["C", 0.0, 0.1667, 0.5542], ["Si", 0.1667, 0.5, 0.5109], ["Si", 0.3333, 0.8333, 0.5109], ["Si", 0.1667, 1.0, 0.5109], ["Si", 0.3333, 0.3333, 0.5109], ["Si", 0.5, 0.6667, 0.5109], ["Si", 0.5, 0.1667, 0.5109], ["Si", 0.6667, 0.5, 0.5109], ["Si", 0.8333, 0.8333, 0.5109], ["Si", 0.6667, 1.0, 0.5109], ["Si", 0.8333, 0.3333, 0.5109], ["Si", 0.0, 0.6667, 0.5109], ["Si", 0.0, 0.1667, 0.5109], ["C", 0.1667, 0.6667, 0.4965], ["C", 0.3333, 0.0, 0.4965], ["C", 0.1667, 0.1667, 0.4965], ["C", 0.3333, 0.5, 0.4965], ["C", 0.5, 0.8333, 0.4965], ["C", 0.5, 0.3333, 0.4965], ["C", 0.6667, 0.6667, 0.4965], ["C", 0.8333, 0.0, 0.4965], ["C", 0.6667, 0.1667, 0.4965], ["C", 0.8333, 0.5, 0.4965], ["C", 0.0, 0.8333, 0.4965], ["C", 0.0, 0.3333, 0.4965], ["Si", 0.1667, 0.6667, 0.4534], ["Si", 0.3333, 0.0, 0.4534], ["Si", 0.1667, 0.1667, 0.4534], ["Si", 0.3333, 0.5, 0.4534], ["Si", 0.5, 0.8333, 0.4534], ["Si", 0.5, 0.3333, 0.4534], ["Si", 0.6667, 0.6667, 0.4534], ["Si", 0.8333, 0.0, 0.4534], ["Si", 0.6667, 0.1667, 0.4534], ["Si", 0.8333, 0.5, 0.4534], ["Si", 0.0, 0.8333, 0.4534], ["Si", 0.0, 0.3333, 0.4534], ["C", 1.0, 0.5, 0.4392], ["C", 0.1667, 0.8333, 0.4392], ["C", 0.0, 0.0, 0.4392], ["C", 0.1667, 0.3333, 0.4392], ["C", 0.3333, 0.6667, 0.4392], ["C", 0.3333, 0.1667, 0.4392], ["C", 0.5, 0.5, 0.4392], ["C", 0.6667, 0.8333, 0.4392], ["C", 0.5, 1.0, 0.4392], ["C", 0.6667, 0.3333, 0.4392], ["C", 0.8333, 0.6667, 0.4392], ["C", 0.8333, 0.1667, 0.4392], ["Si", 1.0, 0.5, 0.3959], ["Si", 0.1667, 0.8333, 0.3959], ["Si", 0.0, 0.0, 0.3959], ["Si", 0.1667, 0.3333, 0.3959], ["Si", 0.3333, 0.6667, 0.3959], ["Si", 0.3333, 0.1667, 0.3959], ["Si", 0.5, 0.5, 0.3959], ["Si", 0.6667, 0.8333, 0.3959], ["Si", 0.5, 1.0, 0.3959], ["Si", 0.6667, 0.3333, 0.3959], ["Si", 0.8333, 0.6667, 0.3959], ["Si", 0.8333, 0.1667, 0.3959], ["C", 0.1667, 0.6667, 0.3815], ["C", 0.3333, 0.0, 0.3815], ["C", 0.1667, 0.1667, 0.3815], ["C", 0.3333, 0.5, 0.3815], ["C", 0.5, 0.8333, 0.3815], ["C", 0.5, 0.3333, 0.3815], ["C", 0.6667, 0.6667, 0.3815], ["C", 0.8333, 0.0, 0.3815], ["C", 0.6667, 0.1667, 0.3815], ["C", 0.8333, 0.5, 0.3815], ["C", 0.0, 0.8333, 0.3815], ["C", 0.0, 0.3333, 0.3815], ["H", 0.1667, 0.6667, 0.3571], ["H", 0.3333, 0.0, 0.3571], ["H", 0.1667, 0.1667, 0.3571], ["H", 0.3333, 0.5, 0.3571], ["H", 0.5, 0.8333, 0.3571], ["H", 0.5, 0.3333, 0.3571], ["H", 0.6667, 0.6667, 0.3571], ["H", 0.8333, 0.0, 0.3571], ["H", 0.6667, 0.1667, 0.3571], ["H", 0.8333, 0.5, 0.3571], ["H", 0.0, 0.8333, 0.3571], ["H", 0.0, 0.3333, 0.3571], ["Si", 0.0015, 0.5042, 0.9983], ["Si", 0.1661, 0.8396, 0.9988], ["Si", 0.0023, 0.0062, 0.0019], ["Si", 0.1685, 0.3394, 1.0], ["Si", 0.336, 0.6701, 0.9978], ["Si", 0.3371, 0.1708, 0.0001], ["Si", 0.4972, 0.503, 0.9974], ["Si", 0.6693, 0.8378, 0.9996], ["Si", 0.5028, 0.004, 0.0006], ["Si", 0.6686, 0.343, 0.0003], ["Si", 0.837, 0.6752, 0.9994], ["Si", 0.8363, 0.1723, 0.0018], ["C", 0.1698, 0.6728, 0.0122], ["C", 0.3348, 0.0025, 0.0139], ["C", 0.1708, 0.1728, 0.0141], ["C", 0.3344, 0.5052, 0.0136], ["C", 0.501, 0.8364, 0.0136], ["C", 0.501, 0.3389, 0.0139], ["C", 0.6665, 0.669, 0.0129], ["C", 0.834, 0.0038, 0.015], ["C", 0.6678, 0.1729, 0.014], ["C", 0.8357, 0.5067, 0.0138], ["C", 0.0023, 0.8387, 0.0147], ["C", 0.0024, 0.3384, 0.0146], ["Si", 0.1674, 0.6678, 0.0565], ["Si", 0.3333, 1.0, 0.0574], ["Si", 0.1677, 0.1681, 0.0575], ["Si", 0.3337, 0.5012, 0.0571], ["Si", 0.4996, 0.8332, 0.0572], ["Si", 0.5002, 0.3348, 0.0572], ["Si", 0.6663, 0.6665, 0.0568], ["Si", 0.8332, 0.0002, 0.0579], ["Si", 0.6667, 0.1678, 0.0576], ["Si", 0.8337, 0.5013, 0.0572], ["Si", 0.0004, 0.8337, 0.0577], ["Si", 0.0007, 0.3345, 0.0576], ["C", 0.1667, 0.5, 0.0718], ["C", 0.3333, 0.8333, 0.0718], ["C", 0.1667, 1.0, 0.0718], ["C", 0.3333, 0.3333, 0.0718], ["C", 0.5, 0.6667, 0.0718], ["C", 0.5, 0.1667, 0.0718], ["C", 0.6667, 0.5, 0.0718], ["C", 0.8333, 0.8333, 0.0718], ["C", 0.6667, 1.0, 0.0718], ["C", 0.8333, 0.3333, 0.0718], ["C", 0.0, 0.6667, 0.0718], ["C", 0.0, 0.1667, 0.0718], ["Si", 0.1667, 0.5, 0.115], ["Si", 0.3333, 0.8333, 0.115], ["Si", 0.1667, 1.0, 0.115], ["Si", 0.3333, 0.3333, 0.115], ["Si", 0.5, 0.6667, 0.115], ["Si", 0.5, 0.1667, 0.115], ["Si", 0.6667, 0.5, 0.115], ["Si", 0.8333, 0.8333, 0.115], ["Si", 0.6667, 1.0, 0.115], ["Si", 0.8333, 0.3333, 0.115], ["Si", 0.0, 0.6667, 0.115], ["Si", 0.0, 0.1667, 0.115], ["C", 0.1667, 0.6667, 0.1294], ["C", 0.3333, 0.0, 0.1294], ["C", 0.1667, 0.1667, 0.1294], ["C", 0.3333, 0.5, 0.1294], ["C", 0.5, 0.8333, 0.1294], ["C", 0.5, 0.3333, 0.1294], ["C", 0.6667, 0.6667, 0.1294], ["C", 0.8333, 0.0, 0.1294], ["C", 0.6667, 0.1667, 0.1294], ["C", 0.8333, 0.5, 0.1294], ["C", 0.0, 0.8333, 0.1294], ["C", 0.0, 0.3333, 0.1294], ["Si", 0.1667, 0.6667, 0.1725], ["Si", 0.3333, 0.0, 0.1725], ["Si", 0.1667, 0.1667, 0.1725], ["Si", 0.3333, 0.5, 0.1725], ["Si", 0.5, 0.8333, 0.1725], ["Si", 0.5, 0.3333, 0.1725], ["Si", 0.6667, 0.6667, 0.1725], ["Si", 0.8333, 0.0, 0.1725], ["Si", 0.6667, 0.1667, 0.1725], ["Si", 0.8333, 0.5, 0.1725], ["Si", 0.0, 0.8333, 0.1725], ["Si", 0.0, 0.3333, 0.1725], ["C", 1.0, 0.5, 0.1868], ["C", 0.1667, 0.8333, 0.1868], ["C", 0.0, 0.0, 0.1868], ["C", 0.1667, 0.3333, 0.1868], ["C", 0.3333, 0.6667, 0.1868], ["C", 0.3333, 0.1667, 0.1868], ["C", 0.5, 0.5, 0.1868], ["C", 0.6667, 0.8333, 0.1868], ["C", 0.5, 1.0, 0.1868], ["C", 0.6667, 0.3333, 0.1868], ["C", 0.8333, 0.6667, 0.1868], ["C", 0.8333, 0.1667, 0.1868], ["Si", 1.0, 0.5, 0.23], ["Si", 0.1667, 0.8333, 0.23], ["Si", 0.0, 0.0, 0.23], ["Si", 0.1667, 0.3333, 0.23], ["Si", 0.3333, 0.6667, 0.23], ["Si", 0.3333, 0.1667, 0.23], ["Si", 0.5, 0.5, 0.23], ["Si", 0.6667, 0.8333, 0.23], ["Si", 0.5, 1.0, 0.23], ["Si", 0.6667, 0.3333, 0.23], ["Si", 0.8333, 0.6667, 0.23], ["Si", 0.8333, 0.1667, 0.23], ["C", 0.1667, 0.6667, 0.2444], ["C", 0.3333, 0.0, 0.2444], ["C", 0.1667, 0.1667, 0.2444], ["C", 0.3333, 0.5, 0.2444], ["C", 0.5, 0.8333, 0.2444], ["C", 0.5, 0.3333, 0.2444], ["C", 0.6667, 0.6667, 0.2444], ["C", 0.8333, 0.0, 0.2444], ["C", 0.6667, 0.1667, 0.2444], ["C", 0.8333, 0.5, 0.2444], ["C", 0.0, 0.8333, 0.2444], ["C", 0.0, 0.3333, 0.2444], ["H", 0.1667, 0.6667, 0.2689], ["H", 0.3333, 0.0, 0.2689], ["H", 0.1667, 0.1667, 0.2689], ["H", 0.3333, 0.5, 0.2689], ["H", 0.5, 0.8333, 0.2689], ["H", 0.5, 0.3333, 0.2689], ["H", 0.6667, 0.6667, 0.2689], ["H", 0.8333, 0.0, 0.2689], ["H", 0.6667, 0.1667, 0.2689], ["H", 0.8333, 0.5, 0.2689], ["H", 0.0, 0.8333, 0.2689], ["H", 0.0, 0.3333, 0.2689], ["O", 0.6777, 0.0259, 0.9118], ["Mg", 0.6095, 0.1541, 0.8685], ["Hf", 0.6727, 0.0325, 0.7], ["Mg", 0.4772, 0.3345, 0.9366], ["Mg", 0.6727, 0.1211, 0.7753], ["O", 0.5954, 0.7549, 0.8148], ["O", 0.5089, 0.007, 0.9618], ["O", 0.6423, 0.1378, 0.7327], ["O", 0.9029, 0.6815, 0.7185], ["O", 0.0957, 0.3656, 0.8438], ["O", 0.4773, 0.0325, 0.7886], ["O", 0.7518, 0.8134, 0.8646], ["O", 0.5867, 0.3796, 0.787], ["O", 0.3946, 0.4429, 0.846], ["O", 0.1633, 0.8619, 0.9604], ["Mg", 0.266, 0.5046, 0.8229], ["O", 0.8416, 0.6603, 0.6638], ["O", 0.9888, 0.9423, 0.7276], ["Hf", 0.99, 0.8707, 0.9308], ["O", 0.4778, 0.6547, 0.9038], ["O", 0.2534, 0.2847, 0.7305], ["O", 0.3739, 0.6798, 0.846], ["O", 0.5471, 0.3379, 0.7201], ["Hf", 0.5444, 0.646, 0.8576], ["Hf", 0.8323, 0.8699, 0.8193], ["O", 0.3391, 0.1509, 0.6657], ["O", 0.9013, 0.1615, 0.7184], ["O", 0.3214, 0.3262, 0.908], ["O", 0.3299, 0.0513, 0.7311], ["Hf", 0.3376, 0.984, 0.6899], ["Hf", 0.4315, 0.4208, 0.7047], ["O", 0.9784, 0.8096, 0.8283], ["O", 0.1767, 0.5657, 0.8984], ["Hf", 0.7479, 0.4406, 0.8166], ["O", 0.9974, 0.5027, 0.962], ["O", 0.9459, 0.5372, 0.8474], ["Mg", 0.949, 0.4479, 0.762], ["O", 0.836, 0.1745, 0.964], ["Hf", 0.6992, 0.2002, 0.9354], ["O", 0.4316, 0.7765, 0.7721], ["Mg", 0.8783, 0.6834, 0.8634], ["O", 0.248, 0.1394, 0.8467], ["Hf", 0.5471, 0.6811, 0.77], ["O", 0.3501, 0.6683, 0.9594], ["O", 0.8552, 0.6935, 0.9619], ["Mg", 0.8732, 0.5419, 0.9375], ["Hf", 0.4547, 0.8715, 0.8182], ["O", 0.4109, 0.5751, 0.7308], ["Mg", 0.2773, 0.7468, 0.8746], ["O", 0.6768, 0.3516, 0.6628], ["Hf", 0.3396, 0.007, 0.9323], ["O", 0.144, 0.3383, 0.6651], ["O", 0.1989, 0.7666, 0.7146], ["Hf", 0.9598, 0.7725, 0.7611], ["O", 0.7759, 0.0237, 0.7918], ["O", 0.8729, 0.4156, 0.7188], ["O", 0.1847, 0.009, 0.9071], ["O", 0.8236, 0.2237, 0.8584], ["Hf", 0.2135, 0.413, 0.7588], ["O", 0.9441, 0.0648, 0.842], ["O", 0.1369, 0.5193, 0.7881], ["O", 0.3866, 0.4879, 0.7875], ["Mg", 0.3399, 0.8941, 0.7554], ["Hf", 0.3203, 0.6774, 0.7064], ["O", 0.6738, 0.8476, 0.6662], ["Hf", 0.2696, 0.4744, 0.9254], ["O", 0.1401, 0.4805, 0.7228], ["O", 0.4596, 0.8871, 0.7117], ["O", 0.327, 0.6646, 0.6628], ["O", 0.8159, 0.3022, 0.7948], ["Hf", 0.7374, 0.4721, 0.7002], ["O", 0.5778, 0.2782, 0.8417], ["Mg", 0.4857, 0.2105, 0.7575], ["O", 0.0702, 0.2956, 0.9045], ["Hf", 0.8183, 0.8114, 0.6952], ["O", 0.9, 0.5817, 0.7834], ["O", 0.9305, 0.6969, 0.9055], ["O", 0.5188, 0.1799, 0.9119], ["O", 0.1728, 0.8463, 0.6613], ["Mg", 0.1801, 0.9772, 0.8142], ["Hf", 0.5237, 0.826, 0.931], ["Mg", 0.0355, 0.6869, 0.6864], ["O", 0.3082, 0.1657, 0.7869], ["O", 0.6658, 0.8422, 0.9624], ["Hf", 0.9314, 0.2224, 0.8185], ["O", 0.8267, 0.3689, 0.9095], ["Hf", 0.9874, 0.3391, 0.6919], ["O", 0.2603, 0.8367, 0.8349], ["Mg", 0.1889, 0.0926, 0.7502], ["O", 0.0005, 0.5081, 0.6633], ["O", 0.7675, 0.7637, 0.7736], ["Mg", 0.0852, 0.6756, 0.8118], ["Mg", 0.7896, 0.0136, 0.8763], ["O", 0.6932, 0.5747, 0.8392], ["O", 0.7131, 0.8905, 0.726], ["O", 0.5163, 0.021, 0.6634], ["Hf", 0.4201, 0.3, 0.8208], ["O", 0.5849, 0.9756, 0.8512], ["O", 0.8212, 0.1762, 0.664], ["Mg", 0.9897, 0.1654, 0.941], ["O", 0.0007, 0.0123, 0.9647], ["O", 0.1618, 0.3402, 0.9622], ["Hf", 0.8915, 0.0309, 0.7535], ["O", 0.4639, 0.4723, 0.6617], ["O", 0.1561, 0.8344, 0.7775], ["Hf", 0.1535, 0.1648, 0.8834], ["O", 0.9643, 0.9591, 0.6647], ["O", 0.9545, 0.0159, 0.9059], ["O", 0.3733, 0.8661, 0.9098], ["O", 0.6684, 0.3492, 0.9618], ["O", 0.6433, 0.6034, 0.7078], ["O", 0.4771, 0.4886, 0.9603], ["Hf", 0.989, 0.4124, 0.8783], ["O", 0.0345, 0.2367, 0.7746], ["O", 0.012, 0.9793, 0.7834], ["O", 0.3497, 0.1658, 0.9626]]}, "structure_after_r2scan": {"lattice_angstrom": [[9.228, 5.328, 0.0], [-9.228, 5.328, 0.0], [0.0, 0.0, 43.781]], "sites_fractional": [["Si", 0.9985, 0.4987, 0.6255], ["Si", 0.167, 0.8353, 0.6237], ["Si", 0.9929, 0.9917, 0.6283], ["Si", 0.1631, 0.3319, 0.6279], ["Si", 0.3313, 0.6648, 0.6253], ["Si", 0.334, 0.164, 0.6286], ["Si", 0.4929, 0.4941, 0.6255], ["Si", 0.6665, 0.8332, 0.6283], ["Si", 0.5036, 0.0025, 0.6256], ["Si", 0.6664, 0.3346, 0.6257], ["Si", 0.833, 0.6625, 0.6255], ["Si", 0.8294, 0.1655, 0.6261], ["C", 0.1653, 0.666, 0.6114], ["C", 0.3356, 0.0009, 0.6116], ["C", 0.1644, 0.1632, 0.6149], ["C", 0.3288, 0.4975, 0.6115], ["C", 0.5005, 0.8329, 0.6127], ["C", 0.4975, 0.3301, 0.6119], ["C", 0.6646, 0.6648, 0.6134], ["C", 0.8312, 0.9992, 0.6127], ["C", 0.6665, 0.1678, 0.6114], ["C", 0.8333, 0.4987, 0.611], ["C", 0.9979, 0.8311, 0.6112], ["C", 0.9977, 0.3314, 0.6122], ["Si", 0.1661, 0.6662, 0.5683], ["Si", 0.3342, 0.0008, 0.5685], ["Si", 0.1662, 0.1659, 0.5699], ["Si", 0.332, 0.499, 0.5685], ["Si", 0.5006, 0.8333, 0.5689], ["Si", 0.4991, 0.3321, 0.5688], ["Si", 0.6663, 0.6666, 0.5692], ["Si", 0.833, 0.9998, 0.5691], ["Si", 0.6667, 0.1669, 0.5684], ["Si", 0.8334, 0.4998, 0.5682], ["Si", 0.9993, 0.833, 0.5684], ["Si", 0.9995, 0.3327, 0.5687], ["C", 0.1667, 0.5, 0.5542], ["C", 0.3333, 0.8333, 0.5542], ["C", 0.1667, 1.0, 0.5542], ["C", 0.3333, 0.3333, 0.5542], ["C", 0.5, 0.6667, 0.5542], ["C", 0.5, 0.1667, 0.5542], ["C", 0.6667, 0.5, 0.5542], ["C", 0.8333, 0.8333, 0.5542], ["C", 0.6667, 1.0, 0.5542], ["C", 0.8333, 0.3333, 0.5542], ["C", 0.0, 0.6667, 0.5542], ["C", 0.0, 0.1667, 0.5542], ["Si", 0.1667, 0.5, 0.5109], ["Si", 0.3333, 0.8333, 0.5109], ["Si", 0.1667, 1.0, 0.5109], ["Si", 0.3333, 0.3333, 0.5109], ["Si", 0.5, 0.6667, 0.5109], ["Si", 0.5, 0.1667, 0.5109], ["Si", 0.6667, 0.5, 0.5109], ["Si", 0.8333, 0.8333, 0.5109], ["Si", 0.6667, 1.0, 0.5109], ["Si", 0.8333, 0.3333, 0.5109], ["Si", 0.0, 0.6667, 0.5109], ["Si", 0.0, 0.1667, 0.5109], ["C", 0.1667, 0.6667, 0.4965], ["C", 0.3333, 0.0, 0.4965], ["C", 0.1667, 0.1667, 0.4965], ["C", 0.3333, 0.5, 0.4965], ["C", 0.5, 0.8333, 0.4965], ["C", 0.5, 0.3333, 0.4965], ["C", 0.6667, 0.6667, 0.4965], ["C", 0.8333, 0.0, 0.4965], ["C", 0.6667, 0.1667, 0.4965], ["C", 0.8333, 0.5, 0.4965], ["C", 0.0, 0.8333, 0.4965], ["C", 0.0, 0.3333, 0.4965], ["Si", 0.1667, 0.6667, 0.4534], ["Si", 0.3333, 0.0, 0.4534], ["Si", 0.1667, 0.1667, 0.4534], ["Si", 0.3333, 0.5, 0.4534], ["Si", 0.5, 0.8333, 0.4534], ["Si", 0.5, 0.3333, 0.4534], ["Si", 0.6667, 0.6667, 0.4534], ["Si", 0.8333, 0.0, 0.4534], ["Si", 0.6667, 0.1667, 0.4534], ["Si", 0.8333, 0.5, 0.4534], ["Si", 0.0, 0.8333, 0.4534], ["Si", 0.0, 0.3333, 0.4534], ["C", 1.0, 0.5, 0.4392], ["C", 0.1667, 0.8333, 0.4392], ["C", 0.0, 0.0, 0.4392], ["C", 0.1667, 0.3333, 0.4392], ["C", 0.3333, 0.6667, 0.4392], ["C", 0.3333, 0.1667, 0.4392], ["C", 0.5, 0.5, 0.4392], ["C", 0.6667, 0.8333, 0.4392], ["C", 0.5, 1.0, 0.4392], ["C", 0.6667, 0.3333, 0.4392], ["C", 0.8333, 0.6667, 0.4392], ["C", 0.8333, 0.1667, 0.4392], ["Si", 1.0, 0.5, 0.3959], ["Si", 0.1667, 0.8333, 0.3959], ["Si", 0.0, 0.0, 0.3959], ["Si", 0.1667, 0.3333, 0.3959], ["Si", 0.3333, 0.6667, 0.3959], ["Si", 0.3333, 0.1667, 0.3959], ["Si", 0.5, 0.5, 0.3959], ["Si", 0.6667, 0.8333, 0.3959], ["Si", 0.5, 1.0, 0.3959], ["Si", 0.6667, 0.3333, 0.3959], ["Si", 0.8333, 0.6667, 0.3959], ["Si", 0.8333, 0.1667, 0.3959], ["C", 0.1667, 0.6667, 0.3815], ["C", 0.3333, 0.0, 0.3815], ["C", 0.1667, 0.1667, 0.3815], ["C", 0.3333, 0.5, 0.3815], ["C", 0.5, 0.8333, 0.3815], ["C", 0.5, 0.3333, 0.3815], ["C", 0.6667, 0.6667, 0.3815], ["C", 0.8333, 0.0, 0.3815], ["C", 0.6667, 0.1667, 0.3815], ["C", 0.8333, 0.5, 0.3815], ["C", 0.0, 0.8333, 0.3815], ["C", 0.0, 0.3333, 0.3815], ["H", 0.1667, 0.6667, 0.3571], ["H", 0.3333, 0.0, 0.3571], ["H", 0.1667, 0.1667, 0.3571], ["H", 0.3333, 0.5, 0.3571], ["H", 0.5, 0.8333, 0.3571], ["H", 0.5, 0.3333, 0.3571], ["H", 0.6667, 0.6667, 0.3571], ["H", 0.8333, 0.0, 0.3571], ["H", 0.6667, 0.1667, 0.3571], ["H", 0.8333, 0.5, 0.3571], ["H", 0.0, 0.8333, 0.3571], ["H", 0.0, 0.3333, 0.3571], ["Si", 0.0015, 0.5007, 0.9986], ["Si", 0.1653, 0.8355, 0.9989], ["Si", 0.001, 0.0014, 0.0018], ["Si", 0.1671, 0.3348, 0.0001], ["Si", 0.3355, 0.6664, 0.9979], ["Si", 0.3361, 0.1663, 0.9998], ["Si", 0.4951, 0.498, 0.9972], ["Si", 0.6687, 0.8346, 0.9995], ["Si", 0.5018, 0.9998, 0.0006], ["Si", 0.6684, 0.3392, 0.0001], ["Si", 0.836, 0.6707, 0.9992], ["Si", 0.8359, 0.1687, 0.0017], ["C", 0.1695, 0.6696, 0.0123], ["C", 0.3341, 0.9991, 0.0139], ["C", 0.1698, 0.1687, 0.0141], ["C", 0.3333, 0.5014, 0.0136], ["C", 0.5007, 0.8331, 0.0137], ["C", 0.5004, 0.3352, 0.0137], ["C", 0.6654, 0.6654, 0.0125], ["C", 0.8335, 0.0006, 0.0149], ["C", 0.6673, 0.1693, 0.0138], ["C", 0.8351, 0.5032, 0.0139], ["C", 0.0012, 0.8348, 0.0147], ["C", 0.0016, 0.3349, 0.0147], ["Si", 0.1675, 0.6673, 0.0565], ["Si", 0.3331, 0.9993, 0.0573], ["Si", 0.1676, 0.1673, 0.0574], ["Si", 0.3334, 0.5005, 0.057], ["Si", 0.4995, 0.8327, 0.0571], ["Si", 0.5001, 0.3342, 0.0571], ["Si", 0.666, 0.6657, 0.0566], ["Si", 0.8331, 0.9997, 0.0578], ["Si", 0.6666, 0.1673, 0.0575], ["Si", 0.8335, 0.5007, 0.0571], ["Si", 0.0002, 0.8331, 0.0576], ["Si", 0.0005, 0.3339, 0.0575], ["C", 0.1667, 0.5, 0.0718], ["C", 0.3333, 0.8333, 0.0718], ["C", 0.1667, 1.0, 0.0718], ["C", 0.3333, 0.3333, 0.0718], ["C", 0.5, 0.6667, 0.0718], ["C", 0.5, 0.1667, 0.0718], ["C", 0.6667, 0.5, 0.0718], ["C", 0.8333, 0.8333, 0.0718], ["C", 0.6667, 1.0, 0.0718], ["C", 0.8333, 0.3333, 0.0718], ["C", 0.0, 0.6667, 0.0718], ["C", 0.0, 0.1667, 0.0718], ["Si", 0.1667, 0.5, 0.115], ["Si", 0.3333, 0.8333, 0.115], ["Si", 0.1667, 1.0, 0.115], ["Si", 0.3333, 0.3333, 0.115], ["Si", 0.5, 0.6667, 0.115], ["Si", 0.5, 0.1667, 0.115], ["Si", 0.6667, 0.5, 0.115], ["Si", 0.8333, 0.8333, 0.115], ["Si", 0.6667, 1.0, 0.115], ["Si", 0.8333, 0.3333, 0.115], ["Si", 0.0, 0.6667, 0.115], ["Si", 0.0, 0.1667, 0.115], ["C", 0.1667, 0.6667, 0.1294], ["C", 0.3333, 0.0, 0.1294], ["C", 0.1667, 0.1667, 0.1294], ["C", 0.3333, 0.5, 0.1294], ["C", 0.5, 0.8333, 0.1294], ["C", 0.5, 0.3333, 0.1294], ["C", 0.6667, 0.6667, 0.1294], ["C", 0.8333, 0.0, 0.1294], ["C", 0.6667, 0.1667, 0.1294], ["C", 0.8333, 0.5, 0.1294], ["C", 0.0, 0.8333, 0.1294], ["C", 0.0, 0.3333, 0.1294], ["Si", 0.1667, 0.6667, 0.1725], ["Si", 0.3333, 0.0, 0.1725], ["Si", 0.1667, 0.1667, 0.1725], ["Si", 0.3333, 0.5, 0.1725], ["Si", 0.5, 0.8333, 0.1725], ["Si", 0.5, 0.3333, 0.1725], ["Si", 0.6667, 0.6667, 0.1725], ["Si", 0.8333, 0.0, 0.1725], ["Si", 0.6667, 0.1667, 0.1725], ["Si", 0.8333, 0.5, 0.1725], ["Si", 0.0, 0.8333, 0.1725], ["Si", 0.0, 0.3333, 0.1725], ["C", 1.0, 0.5, 0.1868], ["C", 0.1667, 0.8333, 0.1868], ["C", 0.0, 0.0, 0.1868], ["C", 0.1667, 0.3333, 0.1868], ["C", 0.3333, 0.6667, 0.1868], ["C", 0.3333, 0.1667, 0.1868], ["C", 0.5, 0.5, 0.1868], ["C", 0.6667, 0.8333, 0.1868], ["C", 0.5, 1.0, 0.1868], ["C", 0.6667, 0.3333, 0.1868], ["C", 0.8333, 0.6667, 0.1868], ["C", 0.8333, 0.1667, 0.1868], ["Si", 1.0, 0.5, 0.23], ["Si", 0.1667, 0.8333, 0.23], ["Si", 0.0, 0.0, 0.23], ["Si", 0.1667, 0.3333, 0.23], ["Si", 0.3333, 0.6667, 0.23], ["Si", 0.3333, 0.1667, 0.23], ["Si", 0.5, 0.5, 0.23], ["Si", 0.6667, 0.8333, 0.23], ["Si", 0.5, 1.0, 0.23], ["Si", 0.6667, 0.3333, 0.23], ["Si", 0.8333, 0.6667, 0.23], ["Si", 0.8333, 0.1667, 0.23], ["C", 0.1667, 0.6667, 0.2444], ["C", 0.3333, 0.0, 0.2444], ["C", 0.1667, 0.1667, 0.2444], ["C", 0.3333, 0.5, 0.2444], ["C", 0.5, 0.8333, 0.2444], ["C", 0.5, 0.3333, 0.2444], ["C", 0.6667, 0.6667, 0.2444], ["C", 0.8333, 0.0, 0.2444], ["C", 0.6667, 0.1667, 0.2444], ["C", 0.8333, 0.5, 0.2444], ["C", 0.0, 0.8333, 0.2444], ["C", 0.0, 0.3333, 0.2444], ["H", 0.1667, 0.6667, 0.2689], ["H", 0.3333, 0.0, 0.2689], ["H", 0.1667, 0.1667, 0.2689], ["H", 0.3333, 0.5, 0.2689], ["H", 0.5, 0.8333, 0.2689], ["H", 0.5, 0.3333, 0.2689], ["H", 0.6667, 0.6667, 0.2689], ["H", 0.8333, 0.0, 0.2689], ["H", 0.6667, 0.1667, 0.2689], ["H", 0.8333, 0.5, 0.2689], ["H", 0.0, 0.8333, 0.2689], ["H", 0.0, 0.3333, 0.2689], ["O", 0.6771, 0.0198, 0.9109], ["Mg", 0.6192, 0.1331, 0.8687], ["Hf", 0.6741, 0.0215, 0.7009], ["Mg", 0.4777, 0.3249, 0.9364], ["Mg", 0.6808, 0.1078, 0.7769], ["O", 0.6023, 0.7363, 0.8142], ["O", 0.5074, 0.9998, 0.9618], ["O", 0.6412, 0.1228, 0.7344], ["O", 0.9064, 0.6691, 0.7183], ["O", 0.109, 0.3461, 0.8451], ["O", 0.4852, 0.0164, 0.7899], ["O", 0.7604, 0.7988, 0.864], ["O", 0.5977, 0.3638, 0.7875], ["O", 0.4087, 0.4288, 0.8451], ["O", 0.1634, 0.8557, 0.9606], ["Mg", 0.2767, 0.4863, 0.8231], ["O", 0.8423, 0.6554, 0.6636], ["O", 0.9925, 0.9294, 0.7269], ["Hf", 0.9895, 0.8607, 0.9309], ["O", 0.4866, 0.6483, 0.9039], ["O", 0.2566, 0.2716, 0.7302], ["O", 0.3801, 0.662, 0.8461], ["O", 0.5509, 0.3273, 0.7201], ["Hf", 0.5532, 0.6322, 0.8574], ["Hf", 0.8404, 0.8555, 0.819], ["O", 0.3417, 0.1487, 0.6663], ["O", 0.9013, 0.1498, 0.7187], ["O", 0.3244, 0.3167, 0.9073], ["O", 0.3355, 0.0403, 0.7315], ["Hf", 0.3386, 0.9762, 0.6899], ["Hf", 0.4326, 0.4056, 0.7038], ["O", 0.9862, 0.7941, 0.8275], ["O", 0.1822, 0.5527, 0.8987], ["Hf", 0.7586, 0.4257, 0.8169], ["O", 0.9993, 0.4978, 0.9623], ["O", 0.9584, 0.5236, 0.8473], ["Mg", 0.9554, 0.4328, 0.7614], ["O", 0.8355, 0.1685, 0.9639], ["Hf", 0.6977, 0.1918, 0.9354], ["O", 0.4388, 0.7609, 0.7721], ["Mg", 0.8894, 0.6699, 0.8631], ["O", 0.2572, 0.1241, 0.8474], ["Hf", 0.5557, 0.667, 0.7684], ["O", 0.3524, 0.6645, 0.9596], ["O", 0.8543, 0.6848, 0.9617], ["Mg", 0.8766, 0.5335, 0.9371], ["Hf", 0.4628, 0.8527, 0.8181], ["O", 0.4104, 0.5612, 0.7298], ["Mg", 0.2821, 0.7309, 0.8744], ["O", 0.6756, 0.3466, 0.6626], ["Hf", 0.3389, 0.9978, 0.9321], ["O", 0.1474, 0.3362, 0.6653], ["O", 0.2004, 0.757, 0.7137], ["Hf", 0.9688, 0.759, 0.7609], ["O", 0.787, 0.0105, 0.7924], ["O", 0.8689, 0.3978, 0.719], ["O", 0.1838, 0.9997, 0.9071], ["O", 0.8335, 0.2084, 0.8579], ["Hf", 0.2215, 0.4034, 0.7585], ["O", 0.9569, 0.051, 0.8421], ["O", 0.1421, 0.4997, 0.7894], ["O", 0.3959, 0.4753, 0.7862], ["Mg", 0.3527, 0.8855, 0.7556], ["Hf", 0.3199, 0.6662, 0.7061], ["O", 0.6739, 0.8408, 0.6664], ["Hf", 0.2745, 0.462, 0.9261], ["O", 0.1379, 0.4701, 0.724], ["O", 0.4614, 0.8747, 0.7119], ["O", 0.3252, 0.6617, 0.6626], ["O", 0.8283, 0.2886, 0.7951], ["Hf", 0.741, 0.4631, 0.7003], ["O", 0.5908, 0.2592, 0.8418], ["Mg", 0.4974, 0.1992, 0.7569], ["O", 0.0727, 0.2822, 0.9051], ["Hf", 0.8206, 0.8024, 0.6948], ["O", 0.9091, 0.5673, 0.783], ["O", 0.9353, 0.6876, 0.9055], ["O", 0.5175, 0.1711, 0.9124], ["O", 0.1725, 0.844, 0.6613], ["Mg", 0.1901, 0.9605, 0.8143], ["Hf", 0.523, 0.8168, 0.9307], ["Mg", 0.038, 0.6808, 0.6856], ["O", 0.319, 0.1512, 0.7874], ["O", 0.6661, 0.8387, 0.9622], ["Hf", 0.9459, 0.2104, 0.8184], ["O", 0.8312, 0.357, 0.9093], ["Hf", 0.9874, 0.3287, 0.6921], ["O", 0.2686, 0.8204, 0.8345], ["Mg", 0.1972, 0.0836, 0.7513], ["O", 0.9982, 0.4998, 0.6637], ["O", 0.7766, 0.7495, 0.7735], ["Mg", 0.0947, 0.6588, 0.8112], ["Mg", 0.7931, 0.9973, 0.8759], ["O", 0.7024, 0.5561, 0.8404], ["O", 0.7155, 0.8786, 0.7267], ["O", 0.5158, 0.014, 0.6638], ["Hf", 0.4316, 0.2804, 0.8217], ["O", 0.5959, 0.9551, 0.8509], ["O", 0.8212, 0.1696, 0.6643], ["Mg", 0.9875, 0.1542, 0.9409], ["O", 0.9985, 0.0031, 0.9645], ["O", 0.1602, 0.3315, 0.9624], ["Hf", 0.899, 0.0184, 0.7533], ["O", 0.465, 0.4712, 0.6618], ["O", 0.1655, 0.819, 0.7771], ["Hf", 0.1534, 0.1519, 0.8824], ["O", 0.9631, 0.9541, 0.6647], ["O", 0.9525, 0.0037, 0.9058], ["O", 0.3727, 0.8566, 0.9093], ["O", 0.6693, 0.3436, 0.9616], ["O", 0.6452, 0.5922, 0.7087], ["O", 0.4712, 0.4787, 0.96], ["Hf", 0.9951, 0.3963, 0.8788], ["O", 0.0456, 0.2218, 0.7744], ["O", 0.022, 0.9654, 0.7827], ["O", 0.3489, 0.1581, 0.9625]]}, "definitions": "The barrier for holes is the channel's valence edge less the insulator's, and that for electrons is the insulator's conduction edge less the channel's. By our own rule, the glass's valence edge passes over one filled level for every 20 anions, which in oxides usually puts it 0.2 to 0.7 eV under the highest, and with nitrogen can put it further. Its conduction edge passes over up to as many empty levels that are spread over fewer than ten atoms.", "run_times": ["r²SCAN and HSE06 on the channel's crystal (8 atoms): 8 s on 16 vCPUs (Intel Xeon).", "melt, quench and vibrations of the glass with PET-MAD, 6 runs (104 atoms): 1,534 to 2,556 s each on 4 vCPUs (AMD EPYC).", "r²SCAN relaxation of the glass in the DFT code, 6 runs (104 atoms): 89 to 651 s each on 16 vCPUs (AMD EPYC, Intel Xeon).", "levels of the glass in the DFT code, once with HSE06 and twice with dielectric-dependent PBE0, 6 runs (104 atoms): 507 to 1,567 s each on 16 vCPUs (AMD EPYC, Intel Xeon).", "melt and quench of the insulator on the channel with PET-MAD, 10 runs (284 atoms): 724 to 2,176 s each on 16 vCPUs (AMD EPYC, Intel Xeon).", "r²SCAN relaxation of the stack in the DFT code, 10 runs (380 atoms): 258 to 568 s each on 16 vCPUs (AMD EPYC, Intel Xeon)."]}